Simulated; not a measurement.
{"formula": "Ca2Al3O5(OH)3", "space_group": "Cmce", "property": "relaxed structure and formation energy", "method": {"name": "r²SCAN", "program": "dft", "known_error": "On oxides and halides in our tests, it missed measured formation enthalpies by 0.07 eV per atom and volumes by 1% on average. Its competing phases and elements may have used any of our builds. Put on one zero, their energies agreed within 0.13 meV per atom in nine of ten, but about one magnetic run in fifty ended in another state."}, "notes": ["A learned potential took the relaxation's first steps, and DFT finished it. No distortion of lower symmetry was looked for, except any that an order of spins or orbitals brings, so the crystal may be unstable against one.", "The hull is built from a list of measured and predicted phases of these elements, in the same method. Most of those were relaxed by a learned potential and then loosely by DFT, which in a few left the potential's cell as it was.", "A label such as Ca1 counts that element's sites, in the structure's order.", "The formation energy is relative to fcc Ca, fcc Al, O₂ molecules and H₂ molecules.", "Our list of phases has no other structure of this formula, so none was compared.", "The gap in r²SCAN is typically 20 to 30% too narrow, by our tests."], "values": {"formation_energy_eV_per_atom": -2.728, "energy_above_hull_meV_per_atom": 0, "cohesive_energy_eV_per_atom": 5.52, "band_gap_eV": 5.27, "gap_is_direct": false, "least_direct_gap_eV": 5.35, "density_g_per_cm3": 2.76, "volume_Å3_per_atom": 10.97, "magnetic_order": "none", "dimensions_of_bonding": 3, "is_polar": false, "nearest_neighbours_Å": {"O–H": 0.96, "Al–O": 1.74, "Ca–O": 2.29}, "neighbours": {"Ca1 and Ca2": "6 O at 2.29 to 2.48 Å [CaO₆ octahedron, angles 76 to 100°; more O from 3.27 Å]", "Al1 and Al2": "4 O at 1.74 to 1.80 Å [AlO₄ tetrahedron, angles 106 to 115°]", "O1": "1 H at 0.96 Å and 3 Ca (1 at 2.29 and 2 at 2.30 Å)", "O2, O4 and O5": "2 Al at 1.74 to 1.77 Å (123 to 128° apart) and 1 Ca at 2.34 to 2.41 Å", "O3": "1 H at 0.98 Å, 1 Al at 1.80 Å and 2 Ca at 2.46 and 2.48 Å", "H1": "1 O at 0.96 Å, facing 1 O at 2.22 Å (O–H···O 140°)", "H2": "1 O at 0.98 Å, facing 1 O at 1.82 Å (O–H···O 164°)"}, "shortest_distances_of_other_pairs_Å": {"Al–Al": 3.11, "Ca–Al": 3.42, "Ca–Ca": 3.63}, "lowest_mixture_of_other_formulas": [{"formula": "CaAl2O4", "space_group": "P2_1/m", "share_of_atoms": 0.438, "formation_energy_eV_per_atom": -3.327, "structure_is_from": "the Materials Project"}, {"formula": "Ca(OH)2", "space_group": "P-3m1", "share_of_atoms": 0.312, "formation_energy_eV_per_atom": -2.018, "structure_is_from": "the Materials Project"}, {"formula": "AlO(OH)", "space_group": "Pnma", "share_of_atoms": 0.25, "formation_energy_eV_per_atom": -2.498, "structure_is_from": "the Materials Project"}], "energy_above_that_mixture_meV_per_atom": -17}, "measured": ["Measured: density 2.74 g/cm³ (single crystal, X-ray density, X-ray diffraction)."], "structure": {"cell": {"a": 12.811, "b": 8.846, "c": 12.391}, "sites": [["Ca", "8d", 0.1417, 0, 0], ["Ca", "8f", 0, 0.2135, 0.3499], ["Al", "8e", 0.25, 0.1125, 0.25], ["Al", "16g", 0.1228, 0.1355, 0.6295], ["O", "8f", 0, 0.0334, 0.8888], ["O", "8f", 0, 0.0514, 0.6458], ["O", "16g", 0.1301, 0.2228, 0.4982], ["O", "16g", 0.1382, 0.2217, 0.225], ["O", "16g", 0.221, 0.0046, 0.3668], ["H", "8f", 0, 0.0131, 0.1813], ["H", "16g", 0.1729, 0.1582, 0.4514]], "relaxed_in": "r²SCAN", "before_relaxation": {"source": "a calculated one from the Materials Project", "space_group": "Cmce", "cell": {"a": 12.928, "b": 8.925, "c": 12.551}, "sites": [["Ca", "8d", 0.1417, 0, 0], ["Ca", "8f", 0, 0.212, 0.3494], ["Al", "8e", 0.25, 0.1109, 0.25], ["Al", "16g", 0.1227, 0.1368, 0.6291], ["O", "8f", 0, 0.0356, 0.8898], ["O", "8f", 0, 0.0523, 0.644], ["O", "16g", 0.1303, 0.2236, 0.4982], ["O", "16g", 0.1382, 0.2204, 0.2244], ["O", "16g", 0.2205, 0.0043, 0.367], ["H", "8f", 0, 0.0172, 0.1784], ["H", "16g", 0.1732, 0.1585, 0.4516]]}}, "notes_on_the_results": {"notes": ["Through its 6 O, Ca1 shares edges with 3 Ca, and corners with 6 Al. Through its 6 O, Ca2 shares edges with 2 Ca, and corners with 8 Al. Through its 4 O, Al1 shares corners with 4 Ca and 4 Al (Al–O–Al 123 to 128°). Through its 4 O, Al2 shares corners with 5 Ca and 3 Al (Al–O–Al 123 to 128°).", "The relaxed crystal is itself among the listed phases, one from the Materials Project, and the Materials Project or the COD lists a sample in its space group.", "No moments survive from a start with parallel spins.", "The band gap is indirect, from the zone-boundary point k = (1, 0, 0) to Γ. The least direct gap lies at Γ. Here k is in the reciprocal axes of the conventional cell."]}, "run_times": {"relaxation_and_ground_state": ["The learned potential PET-MAD, first guess at the structure, which DFT may not use (64 atoms): 17 s on 4 vCPUs (AMD EPYC).", "r²SCAN single point, 2 runs (64 atoms): 17 s (63 k-points) and 21 s (18 k-points, spin-polarised) on 16 vCPUs (AMD EPYC).", "r²SCAN relaxation (64 atoms, 18 k-points, 5 steps): 18 s on 16 vCPUs (AMD EPYC).", "r²SCAN single point with band energies, 2 runs (64 atoms, 18 k-points): 11 s (bands at 10 k-points) and 31 s (bands at 43 k-points) on 16 vCPUs (AMD EPYC).", "Together these used 27 vCPU-minutes."]}}